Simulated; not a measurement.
{"material": "A free film of wurtzite (P6₃mc) ZnO with (0001) faces, 7 layers of cations thick, in a 2×2 cell, at its crystal's own lattice, with 2 × (OH⁻ added on the polarisation's positive face and H⁺ added on its negative one) in the cell, doped with 1 × (1 Mg for Zn) in the cell", "series": ["A free film of wurtzite (P6₃mc) ZnO with (0001) faces, 7 layers of cations thick, in a 2×2 cell, at its crystal's own lattice, with 2 × (OH⁻ added on the polarisation's positive face and H⁺ added on its negative one) in the cell, doped with 1 × (a dopant's neutral group) in the cell. What changes is the dopant."], "method": "Plane-wave PAW DFT in VASP 6.6.1, with static nuclei and a 600 eV cutoff, on a neutral periodic film of Zn27MgO30H4 with 14 Å of vacuum and a dipole correction. It was cut from the crystal's r²SCAN+rVV10 structure (indexed on a cell of 3.231, 3.231 and 5.200 Å at 90.0°, 90.0° and 120.0°), with a face of 6.461 × 6.461 Å at 60.0°. Energies are on a 3×3 k-mesh. Levels are on a 3×3 one with Γ, which can miss a band's edge, and so are HSE06's energies, as differences from r²SCAN+rVV10's. One-shot HSE06 is HSE06's energy and levels on r²SCAN+rVV10's orbitals, without self-consistency. There is no vibrational energy, substrate or electrode. The cell has 28 cation sites, 4 in each layer, so the dopants aren't dilute. At each depth the learned potential PET-MAD, with an electrostatic term of ours, searched their sites and surroundings, from the undoped film's r²SCAN+rVV10 structure. The dopants stay in the named layers of cations, or for an anion beside them, and anything that only balances their charge may lie about a layer further. The middle is only 3 layers under a face's, so it isn't the bulk. The faces' water and hydroxyls start as in the undoped film. Their protons may move, and their O may be replaced or taken, but they weren't otherwise searched again. A vacancy is the undoped film's site that ends empty, so one at an adsorbed water's or hydroxyl's place means that this has filled the vacancy in the lattice. r²SCAN+rVV10 relaxed the lowest few, with every atom free and steps from PET-MAD, and the other functionals' values are single points on the lowest that keeps the phase, or failing that the lowest. For the solution energy the undoped film takes up 1 cation of rock-salt MgO and gives off 1 cation of wurtzite ZnO. By our own mark, a doped film keeps its phase if the bonds of the half of its cations that lie furthest from the dopants are, as vectors, within 0.16 Å of the undoped film's on average.", "known_errors": ["r²SCAN+rVV10's segregation energies, against 4 estimated from annealed surfaces (Y in ZrO2 and Al2O3, Ca in MgO and Mg in Al2O3): 143% off on average (our mark is 50%), and 3 are too large in size; 4 of 4 have the right sign. This missed our marks. Their trends across dopants, and the solution energies, are unchecked.", "The crystals' ionisation energies in HSE06, one-shot or self-consistent, against 9 from photoemission on oxides and GaN: 7% off on average (our mark is 10%), and 3 are too large in size; the changes between them are 71% off (mark 50%), and 24 of 27 go the right way. This missed our marks.", "A search with twice the effort, from another seed, found a lower form, by over 0.05 eV a cell, in 3 of 35 of the dopants' depths that keep their phase. The largest gain was 1.05 eV a cell, or 70% of their mean solution energy.", "With hydrogen on the faces, the levels depend on which of several nearly tied arrangements is lowest. In 33 of our first 94 watered films with several forms, those within 0.1 eV of each other differed by over 0.5 eV in the vacuum's step, and by up to 1.9 eV, or 30% of an ionisation energy.", "In PBEsol, Quantum ESPRESSO's energies for each area differ from VASP's by 1.1% on average, in 82 of our bare films.", "On average over the 27 of our bare ZnO films that had both, one-shot HSE06 differs from self-consistent HSE06 by 0.4% in the energy for each area, +0.32 eV (+5.0%) in the ionisation energy and +0.09 eV (+3.4%) in the gap.", "A dopant's own empty level may be further off. One-shot gaps are wider than self-consistent ones by 10% in TiO2, 32% in CeO2, and within 5% of them in our other compounds that had both.", "A doped film often has several nearly tied forms, and which is lowest can change the vacuum's step by 1 eV, or as much as its whole size."], "thickness_at_the_crystal's_density_nm": 1.82, "the_polarisation's_positive_face": "top", "segregation_energy_eV_per_Mg": {"about": "The film's energy with the dopants there, over that with them in its middle.", "in the top layer": {"r²SCAN+rVV10": -0.282, "r²SCAN": -0.255, "PBEsol": -0.277, "LDA": -0.312, "one-shot HSE06": -0.222, "methods_agree_on_the_sign": "yes"}, "in the bottom layer": {"r²SCAN+rVV10": -0.006, "r²SCAN": 0.021, "PBEsol": 0.041, "LDA": 0.016, "one-shot HSE06": 0.046, "methods_agree_on_the_sign": "too close to tell"}}, "about_the_edges": "Against the vacuum beside each face. The film's own edges are its last filled and first empty levels, wherever in the film they lie.", "the_undoped_film's_own_edges_eV": {"r²SCAN+rVV10": {"top": {"ionisation_energy": 4.25, "electron_affinity": 3.02}, "bottom": {"ionisation_energy": 4.67, "electron_affinity": 3.44}, "gap": 1.23}, "one-shot HSE06": {"top": {"ionisation_energy": 5.31, "electron_affinity": 2.73}, "bottom": {"ionisation_energy": 5.73, "electron_affinity": 3.14}, "gap": 2.58}}, "about_the_sites": "Coordinations are Hoppe's effective ones, with their weighted bond lengths, and charges are Bader's.", "with_the_dopants": {"in the top layer": {"search": "PET-MAD relaxed 350 starts, of which 0 left the phase, and r²SCAN+rVV10 relaxed 2. Of PET-MAD's starts, 2 came from the forms that like dopants or hosts take. The others ended +0.27 eV from this one.", "r²SCAN+rVV10_change_in_the_bonds_far_from_them_A": 0.0, "that_change_in_each_layer_from_the_top_A": [0.06, 0.01, 0.0, 0.0, 0.0, 0.0, 0.0], "solution_energy_eV_per_Mg": {"r²SCAN+rVV10": -0.037, "r²SCAN": -0.06, "PBEsol": -0.088, "LDA": -0.053, "one-shot HSE06": -0.077, "methods_agree_on_the_sign": "yes"}, "change_from_the_undoped_film_in_the_top's_vacuum_over_the_bottom's_eV": {"r²SCAN+rVV10": -0.12, "r²SCAN": -0.11, "PBEsol": -0.13, "LDA": -0.13}, "the_film's_own_edges_eV": {"r²SCAN+rVV10": {"top": {"ionisation_energy": 4.17, "electron_affinity": 2.89}, "bottom": {"ionisation_energy": 4.71, "electron_affinity": 3.42}, "gap": 1.29}, "one-shot HSE06": {"top": {"ionisation_energy": 5.23, "electron_affinity": 2.6}, "bottom": {"ionisation_energy": 5.76, "electron_affinity": 3.13}, "gap": 2.63}}, "r²SCAN+rVV10_sites": [{"what": "Mg", "depth_under_the_top_layer_A": -0.22, "coordination": 4.9, "bond_A": 2.07, "bader_charge_e": 1.69}]}, "in the middle": {"search": "PET-MAD relaxed 176 starts, of which 0 left the phase, and r²SCAN+rVV10 relaxed 1. Of PET-MAD's starts, 2 came from the forms that like dopants or hosts take.", "r²SCAN+rVV10_change_in_the_bonds_far_from_them_A": 0.0, "that_change_in_each_layer_from_the_top_A": [0.0, 0.0, 0.01, 0.01, 0.01, 0.0, 0.0], "solution_energy_eV_per_Mg": {"r²SCAN+rVV10": 0.245, "r²SCAN": 0.195, "PBEsol": 0.189, "LDA": 0.259, "one-shot HSE06": 0.145, "methods_agree_on_the_sign": "yes"}, "change_from_the_undoped_film_in_the_top's_vacuum_over_the_bottom's_eV": {"r²SCAN+rVV10": 0.02, "r²SCAN": 0.02, "PBEsol": 0.02, "LDA": 0.02}, "the_film's_own_edges_eV": {"r²SCAN+rVV10": {"top": {"ionisation_energy": 4.26, "electron_affinity": 2.98}, "bottom": {"ionisation_energy": 4.65, "electron_affinity": 3.38}, "gap": 1.27}, "one-shot HSE06": {"top": {"ionisation_energy": 5.31, "electron_affinity": 2.69}, "bottom": {"ionisation_energy": 5.71, "electron_affinity": 3.08}, "gap": 2.62}}, "r²SCAN+rVV10_sites": [{"what": "Mg", "depth_under_the_top_layer_A": 7.86, "coordination": 4.0, "bond_A": 1.956, "bader_charge_e": 1.66}]}, "in the bottom layer": {"search": "PET-MAD relaxed 350 starts, of which 0 left the phase, and r²SCAN+rVV10 relaxed 2. Of PET-MAD's starts, 2 came from the forms that like dopants or hosts take. The others ended +0.01 eV from this one.", "r²SCAN+rVV10_change_in_the_bonds_far_from_them_A": 0.0, "that_change_in_each_layer_from_the_top_A": [0.0, 0.0, 0.0, 0.0, 0.01, 0.02, 0.04], "solution_energy_eV_per_Mg": {"r²SCAN+rVV10": 0.24, "r²SCAN": 0.215, "PBEsol": 0.23, "LDA": 0.275, "one-shot HSE06": 0.191, "methods_agree_on_the_sign": "yes"}, "change_from_the_undoped_film_in_the_top's_vacuum_over_the_bottom's_eV": {"r²SCAN+rVV10": 0.09, "r²SCAN": 0.09, "PBEsol": 0.08, "LDA": 0.08}, "the_film's_own_edges_eV": {"r²SCAN+rVV10": {"top": {"ionisation_energy": 4.26, "electron_affinity": 3.0}, "bottom": {"ionisation_energy": 4.58, "electron_affinity": 3.32}, "gap": 1.26}, "one-shot HSE06": {"top": {"ionisation_energy": 5.31, "electron_affinity": 2.7}, "bottom": {"ionisation_energy": 5.64, "electron_affinity": 3.02}, "gap": 2.62}}, "r²SCAN+rVV10_sites": [{"what": "Mg", "depth_under_the_top_layer_A": 15.72, "coordination": 3.9, "bond_A": 1.942, "bader_charge_e": 1.66}]}}, "r²SCAN+rVV10_structure_with_the_dopants_in_the_top_layer": {"cell_A": [[6.461, 0.0, 0.0], [3.231, 5.596, 0.0], [0.0, 0.0, 33.5]], "fractional_positions": {"H": "0.0254 0.4300 0.7904; 0.5452 0.4299 0.7904; 0.3362 0.8372 0.2097; 0.8359 0.3379 0.2096", "O": "0.0219 0.4644 0.7624; 0.5143 0.4644 0.7624; 0.3284 0.8375 0.7105; 0.8347 0.8375 0.7105; 0.8353 0.3299 0.6996; 0.3344 0.3316 0.6994; 0.6620 0.6762 0.6284; 0.1623 0.6757 0.6281; 0.6712 0.1582 0.6260; 0.1708 0.1582 0.6259; 0.8308 0.3384 0.5497; 0.3311 0.3381 0.5497; 0.8339 0.8324 0.5489; 0.3340 0.8324 0.5488; 0.1660 0.1681 0.4718; 0.6660 0.1680 0.4717; 0.6665 0.6673 0.4712; 0.1664 0.6673 0.4711; 0.8334 0.3336 0.3938; 0.3329 0.8345 0.3938; 0.3332 0.3334 0.3935; 0.8327 0.8345 0.3934; 0.6653 0.6663 0.3158; 0.1652 0.1664 0.3157; 0.1670 0.6680 0.3156; 0.6668 0.1683 0.3155; 0.3343 0.8358 0.2385; 0.8343 0.3359 0.2384; 0.8355 0.8368 0.2380; 0.3355 0.3370 0.2379", "Mg": "0.1853 0.6300 0.7308", "Zn": "0.6797 0.6412 0.7274; 0.1606 0.1812 0.7195; 0.6587 0.1812 0.7195; 0.3324 0.8343 0.6504; 0.8337 0.8343 0.6504; 0.3333 0.3337 0.6420; 0.8331 0.3341 0.6419; 0.6635 0.6732 0.5696; 0.1637 0.6730 0.5694; 0.6676 0.1650 0.5675; 0.1676 0.1650 0.5675; 0.8322 0.3356 0.4910; 0.3323 0.3356 0.4909; 0.8335 0.8332 0.4904; 0.3335 0.8330 0.4903; 0.1666 0.1677 0.4131; 0.6660 0.1672 0.4130; 0.6668 0.6675 0.4127; 0.1662 0.6668 0.4126; 0.8318 0.3325 0.3354; 0.3316 0.8330 0.3353; 0.3342 0.3350 0.3347; 0.8340 0.8356 0.3347; 0.6783 0.6798 0.2580; 0.1783 0.1800 0.2579; 0.1567 0.6581 0.2560; 0.6566 0.1582 0.2559"}}, "run_times": ["a crystal's r²SCAN+rVV10 relaxation in VASP, with steps from PET-MAD, 2 runs (2 to 4 atoms): 247 to 283 s each on 8 vCPUs (AMD EPYC).", "a search of the faces with the learned potential PET-MAD, 4 runs (14 to 62 atoms): 244 to 368 s each on 16 vCPUs (AMD EPYC).", "a film's r²SCAN+rVV10 relaxation in VASP, with steps from PET-MAD, 7 runs (62 atoms): 1,159 to 2,469 s each on 32 vCPUs (AMD EPYC, Intel Xeon).", "a search of the dopants' sites with the learned potential PET-MAD, 10 runs (62 atoms): 62 to 106 s each on 32 vCPUs (AMD EPYC, Intel Xeon).", "a search of the dopants' sites with the learned potential PET-MAD, 3 runs (62 atoms): 41 to 65 s each on 8 vCPUs (AMD EPYC, Intel Xeon).", "a film's single points in VASP, in r²SCAN+rVV10, r²SCAN, PBEsol and the LDA, with Bader's charges by critic2, 4 runs (62 atoms): 1,500 to 2,905 s each on 32 vCPUs (AMD EPYC, Intel Xeon).", "a film's one-shot HSE06 single point in VASP, after one in r²SCAN+rVV10, 4 runs (62 atoms): 1,048 to 2,184 s each on 32 vCPUs (AMD EPYC, Intel Xeon).", "a crystal's single points in VASP, in r²SCAN+rVV10, r²SCAN, PBEsol and the LDA, with Bader's charges by critic2 (16 atoms): 358 s on 16 vCPUs (Intel Xeon).", "a crystal's one-shot HSE06 single point in VASP, after one in r²SCAN+rVV10 (16 atoms): 521 s on 16 vCPUs (AMD EPYC).", "a crystal's single points in VASP, in r²SCAN+rVV10, r²SCAN, PBEsol and the LDA, with Bader's charges by critic2, 2 runs (2 to 4 atoms): 237 to 258 s each on 8 vCPUs (AMD EPYC).", "a crystal's one-shot HSE06 single point in VASP, after one in r²SCAN+rVV10, 2 runs (2 to 4 atoms): 221 to 370 s each on 8 vCPUs (AMD EPYC)."]}